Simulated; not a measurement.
{"formula": "Ca2Ir3", "space_group": "Immm", "property": "altermagnetism and spin splitting", "method": {"name": "r²SCAN", "program": "dft", "known_error": "Its classing of a given order agreed with a second analysis for all 137 antiferromagnets in our tests, so it is as sure as the calculated order and structure."}, "notes": ["The values leave out spin–orbit coupling.", "The remaining notes are on the crystal's structure and ground state.", "The magnetic orders were compared without spin–orbit coupling, which is strong on Ir, and can change which is lowest.", "r²SCAN can give a metal moments that are too large, or that the real one lacks, and can choose the wrong order."], "structure": {"cell": {"a": 4.396, "b": 5.171, "c": 9.036}, "sites": [["Ca", "4i", 0, 0, 0.3012], ["Ir", "2b", 0, 0.5, 0.5], ["Ir", "4g", 0, 0.2637, 0]], "relaxed_in": "r²SCAN", "starting_structure": "a calculated one from the Alexandria database"}, "values": {"is_altermagnet": false, "largest_spin_moment_within_a_sphere_μB": 0.55}, "ground_state": {"method": "r²SCAN", "program": "dft", "energy_above_hull_meV_per_atom": 54, "magnetic_order": "antiferromagnetic"}, "notes_on_the_results": {"notes": ["In the calculated order, spins are parallel out to 4.40 Å, and opposed in all of the Ir1–Ir2 pairs at 4.68 Å and in 2/3 of the Ir2–Ir2 pairs at 5.03 Å. An element's sites are numbered as they come in the structure. The real crystal's pattern can be another.", "It isn't an altermagnet, since a translation takes one spin's atoms to the other's, which makes the two spins' bands the same at every k-point. None of the orders that were searched is one."]}}